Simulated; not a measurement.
{"formula": "NiPS3", "space_group": "R-3", "property": "vacancy", "of": {"defect": "S vacancy", "charge": 0}, "method": {"name": "r²SCAN+rVV10 supercell, relaxed in a fixed cell", "program": "dft", "known_error": "In 25 pure metals the vacancy's energy was 0.3 eV from the measured one on average and up to 1.1 eV off, and five vacancies other than O's in compounds with a gap were 0.2 to 1.1 eV too low; no alloy or metallic compound was checked, and of magnetic compounds only two oxides, whose O vacancies were 0.3 and 0.9 eV too high."}, "notes": ["It is in an antiferromagnetic supercell of 60 atoms that repeats every 10.9 Å.", "In the compound the chemical potential of S is at most its element's, and wherever it is lower, the vacancy costs less by as much.", "Only the neutral defect was calculated, though in a crystal with a gap a charged one may cost less.", "The remaining notes are on the crystal's structure and ground state.", "Without a U, the gap in r²SCAN+rVV10 of a compound with moments on an open d shell can be several times too narrow.", "r²SCAN+rVV10 can choose the wrong magnetic order, or give one to a crystal that really has none."], "structure": {"cell": {"a": 5.807, "c": 19.025}, "sites": [["Ni", "6c", 0, 0, 0.1666], ["P", "6c", 0, 0, 0.4431], ["S", "18f", 0.0001, 0.3424, 0.4198]], "relaxed_in": "r²SCAN+rVV10", "starting_structure": "a calculated one from the Open Quantum Materials Database"}, "values": {"formation_energy_with_its_atom_put_in_its_element_eV": 1.45, "the_same_with_no_atom_moved_eV": 1.96, "element_as": "orthorhombic S₈ (space group Fddd)", "change_of_net_moment_muB": 0.0}, "ground_state": {"method": "r²SCAN+rVV10", "program": "dft", "energy_above_hull_meV_per_atom": 0, "magnetic_order": "antiferromagnetic"}, "notes_on_the_results": {"notes": ["A magnetic order or a slight distortion makes its S atoms unlike, and this is the cheapest that was calculated.", "Relaxing moves the nearest atoms: 1 P by 0.20 Å inwards; 1 Ni by 0.19 Å outwards.", "The crystal's gap in r²SCAN+rVV10 is 1.54 eV, and the vacancy leaves 1.0 empty states in it, about 0.9 eV above the valence band. Further empty levels lie down to about 0.3 eV under the conduction band, and its filled levels lie up to about 0.2 eV above the valence band, so any electrons that it frees lie there or lower.", "A learned potential (PET-OMat) gave DFT its first guesses, and found no other low minimum by pushing the atoms around this vacancy. From the undistorted crystal, DFT reached the same energy. Also relaxed: another S, 0.01 eV higher (its largest move is P's 0.31 Å); a third S, 0.01 eV higher (its largest move is P's 0.32 Å)."]}, "run_times": {"this_property": ["The learned potential PET-OMat, relaxations of a supercell with a vacancy (59 atoms, 3 defect positions): 44 s on 16 vCPUs (AMD EPYC).", "r²SCAN+rVV10 relaxation in a fixed cell, 7 runs (8 k-points, spin-polarised): from 46 s (60 atoms, 5 steps) to 82 s (59 atoms, 6 steps) on 16 vCPUs (AMD EPYC), summing to 7.7 min.", "r²SCAN+rVV10 single point, 8 runs (spin-polarised): from 10 s (20 atoms, 24 k-points) to 53 s (59 atoms, 18 k-points) on 16 vCPUs (AMD EPYC), summing to 4.4 min.", "Together these used 3.4 vCPU-hours.", "Its runs, timed or not, include those on the perfect crystal, but not any shared ones behind its element's energy."]}}